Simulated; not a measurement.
{"formula": "MgZn3Se4", "space_group": "I-42m", "property": "self-trapping of a carrier as a small polaron", "of": {"carrier": "electron"}, "method": {"name": "r²SCAN supercell at one k-point, searched from several distortions in PBEsol, with the carrier's self-interaction avoided by taking its energy from an orbital of the distorted, neutral cell and its forces from a run with a twentieth of it", "program": "VASP 6.6.1, with our DFT code for the permittivities", "known_error": "In 34 cases in oxides and halides, of which only three were free holes, it agreed with measurement on whether a carrier traps itself."}, "notes": ["A starting distortion around a single atom was calculated for Zn, and for no other element.", "The remaining notes are on the crystal's structure and ground state.", "The gap in r²SCAN is typically 20 to 30% too narrow, by our tests."], "structure": {"cell": {"a": 5.739, "c": 11.464}, "sites": [["Mg", "2a", 0, 0, 0], ["Zn", "2b", 0, 0, 0.5], ["Zn", "4d", 0, 0.5, 0.25], ["Se", "8i", 0.2422, 0.2422, 0.3718]], "relaxed_in": "r²SCAN", "starting_structure": "a calculated one from the Alexandria database"}, "values": {"trapping_energy_eV": 0.0}, "ground_state": {"method": "r²SCAN", "program": "our DFT code", "energy_above_hull_meV_per_atom": 11, "magnetic_order": "none"}, "notes_on_the_results": {"notes": ["The supercell has 48 atoms, and its images lie 10.7 Å apart. In that cell, at one mean-value k-point, away from Γ, VASP relaxed three starting distortions with PBEsol, in which none bound the electron, and then the likeliest of them with r²SCAN. In r²SCAN, at that k-point, the undistorted cell's lowest empty orbital is 53% on Se and 45% on Zn, counting only what lies within spheres about the atoms, which would miss much of it if it is s-like.", "No self-trapped electron was found. From the likeliest starting structure it spread too far to count as localised in both functionals, even when the forces that it exerts on the atoms were artificially increased. So the trapping energy is given as 0. A large polaron, wider than the cell, isn't ruled out."]}, "run_times": {"this_property": ["Our DFT code, r²SCAN single point (8 atoms, 75 k-points): 8 s on 4 vCPUs (Intel Xeon 6975P-C).", "Our DFT code, r²SCAN DFPT Γ-point phonons, permittivity and Born charges with their ground state (8 atoms, 75 k-points, further k-points of its own for the field's response): 2.3 min on 4 vCPUs (Intel Xeon Platinum 8488C).", "pydefect, finite-size charge corrections: 2 s on 4 vCPUs (Intel Xeon)."]}}